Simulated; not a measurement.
{"formula": "Cs2RbPaO4", "space_group": "P2/m", "property": "electric field gradients and quadrupole couplings", "method": {"name": "r²SCAN", "program": "dft", "known_error": "In our tests on 74 crystals, 83 quadrupole couplings of various elements lay typically 10% from the measured ones, and within 25% four times in five, though small ones can be far off."}, "notes": ["The gradients are for atoms at rest. Vzz is the tensor's principal value of largest size. A coupling is the size of eQVzz/h, for the isotope's tabulated quadrupole moment Q (Stone, IAEA, INDC(NDS)-0833, 2021). A site's number counts its element's sites in the structure's order. The gradients are calculated with harder PAW data than usual, which can change the gradients at elements other than Pa by about a tenth.", "Spin–orbit coupling is left out, which can move the gradients at and beside Pa. In our tests it moved some heavy elements' by next to nothing, and Bi's in Bi₂Se₃ by over half.", "The remaining notes are on the crystal's structure and ground state.", "Few compounds of Pa have been made, so a missing competing phase is likelier than usual.", "Where empty 5f levels set the gap, that in r²SCAN can be far narrower than a hybrid functional's, and we haven't tested it against measurement.", "With spin–orbit coupling a gap in r²SCAN is usually too narrow, so it needn't be nearer the real one than the gap without."], "caution": "Some of these results are doubtful; see the notes after them.", "values": {"sites": {"Cs1": {"Vzz_1e21_V_per_m2": -19.7, "asymmetry": 0.64, "isotope": "133Cs", "quadrupole_coupling_size_MHz": 1.63, "highest_NQR_line_MHz": 0.334}, "Cs2": {"Vzz_1e21_V_per_m2": -30.2, "asymmetry": 0.67, "isotope": "133Cs", "quadrupole_coupling_size_MHz": 2.5, "highest_NQR_line_MHz": 0.511}, "Rb": {"Vzz_1e21_V_per_m2": -13.0, "asymmetry": 0.91, "isotope": "87Rb", "quadrupole_coupling_size_MHz": 41.9, "highest_NQR_line_MHz": 23.7}, "Pa": {"Vzz_1e21_V_per_m2": 55.1, "asymmetry": 0.24, "Vzz_axis": "at 90° to its shortest bond (to O)"}, "O1": {"Vzz_1e21_V_per_m2": -1.3, "asymmetry": 0.51, "isotope": "17O", "quadrupole_coupling_size_MHz": 0.804, "highest_NQR_line_MHz": 0.23}, "O2": {"Vzz_1e21_V_per_m2": -2.52, "asymmetry": 0.05, "isotope": "17O", "quadrupole_coupling_size_MHz": 1.56, "highest_NQR_line_MHz": 0.467}}}, "structure": {"cell": {"a": 7.02, "b": 3.703, "c": 7.319, "beta": 112.69}, "sites": [["Cs", "1a", 0, 0, 0], ["Cs", "1e", 0.5, 0.5, 0], ["Rb", "1f", 0, 0.5, 0.5], ["Pa", "1g", 0.5, 0, 0.5], ["O", "2m", 0.3233, 0, 0.6634], ["O", "2n", 0.3147, 0.5, 0.3199]], "relaxed_in": "r²SCAN", "starting_structure": "a calculated one from the Alexandria database"}, "ground_state": {"method": "r²SCAN", "program": "dft", "energy_above_hull_meV_per_atom": 7, "magnetic_order": "none"}, "notes_on_the_results": {"notes": ["Where the asymmetry is near 1, Vzz's sign and axis say little."]}, "run_times": {"this_property": ["r²SCAN single point with electric field gradients (8 atoms, 200 k-points, 800 eV cutoff): 81 s on 4 vCPUs (Intel Xeon)."]}}